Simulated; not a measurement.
{"property": "hyperfine couplings of a paramagnetic defect, as ESR and ENDOR would see them", "host": "zircon, ZrSiO₄", "formula": "ZrSiO4", "defect": "La on a site of Zr next to an interstitial H", "symbol": "La_Zr–H_i", "charge": 2, "spin_S": "1", "method": "Every coupling is calculated by DFT, and not measured, in the plane-wave PAW program VASP 6.6.1 (a patched build), with the tensors as in Szász, Hornos, Marsman and Gali (Phys. Rev. B 88, 075202). Each is under its method's name: the screened hybrid HSE06; DD-PBE0, an unscreened hybrid with a share of 1/ε∞ = 0.257 of exact exchange (with ε∞ from r²SCAN in our DFT code); the meta-GGA r²SCAN; or the GGA PBEsol. With less exact exchange a trapped carrier tends to spread further. The cell has 180 sites, on r²SCAN's lattice from our DFT code, with the Γ point alone, a cutoff of 400 eV and the PAW files H, La_GW, O, Si_GW and Zr_sv_GW. The starting structure and the spin came from an earlier search over sites, shapes and spins, in r²SCAN and HSE06 in our DFT code. HSE06 relaxed it at that spin, aiming at forces under 0.05 eV/Å. Each method was then made self-consistent at that one structure and spin, from HSE06's orbitals. The contact term includes VASP's perturbative term for the core's polarisation at O, which VASP finds with a GGA's potential in every method. It leaves out the frozen core's polarisation at La, Si and Zr. No quadrupole coupling is given for La, as the field gradient there depends too much on the PAW file or on spin–orbit coupling. No zero-field splitting is given, since this method can't give one for spins on heavier atoms or on separate anions. The calculation is scalar-relativistic, with no spin–orbit coupling, and so has no g shift and no orbital term. It has no vibrations either. Nuclear spins, moments and abundances are from EasySpin's table, after Stone (IAEA INDC(NDS)-0658 and 0650).", "lab_check": "For nuclei other than transition-metal guests' own, the method passed its check against 73 measured couplings of 45 centres: HSE06's median error in a coupling's size was 7%, with 65 within 30%. DD-PBE0's was 7%, r²SCAN's 10% and PBEsol's 19%. HSE06's median error in 16 measured quadrupole couplings' sizes was 8%, and 58 of 71 centres had the point group of their source's model. Signs weren't checked, and many of the measured values were read from abstracts or from others' tables. Another 8 measured centres have no finished calculation.", "known_error": "In tests in HSE06 on a few centres, the largest coupling of the atom with the most spin changed by up to 7% in a cell twice as large (5 centres, in SiC, AlN, Si₃N₄ and HfO₂), by up to 3% with a higher cutoff and finer grids (9 centres), and by under 1% when relaxed further (10). In the first two of those tests, weaker couplings changed by up to 11% and 6%. All of those were at the Γ point. For five more centres in smaller cells of InGaZnO₄, In₂O₃ and ZnO, three of them at a mean-value point, the higher cutoff and finer grids changed none by over 4%. In narrower gaps the spin reaches further, and the errors are larger: for Se⁺ in Si, in PBEsol, 512 sites on a mesh changed the nearest Si's coupling by about 20%, and a weaker one by over a factor of two. Each PAW file was tested on a few small radicals or free ions, against all-electron X2C in PySCF in the same functional, with the coupling's operator by our own code. Each isotope below has VASP's error in a for the worst test with s-like spin, and for the worst with pure p or d spin, whose a comes from polarisation alone, where there was such a test. Those errors are percentages of the all-electron HSE06 value, and a positive one lies on the side away from zero. With p or d spin, much of r²SCAN's and PBEsol's difference from HSE06 in a is this error in the core's treatment, so b and the atoms' spins compare the functionals more fairly. The field gradients weren't tested in that way. Quadrupole couplings of B, Zn, Ga, Ge and In may be somewhat off. Searching 61 defects again, with three times the random moves, found a lower state at 7 of their 183 stable charges (4%).", "definitions": "Couplings are for H = S·A·I, with the state's whole spin S, and include the sign of the isotope's magnetic moment. The isotropic part a is the contact term. The axial part b is half of the dipolar principal value of largest size, so an axial tensor has a + 2b along its axis and a − b across it. At g = 2, 28.0 MHz splits a line by 1 mT. Vzz is the electric field gradient's principal value of largest size, and η is |Vxx − Vyy|/|Vzz|. In the methods other than HSE06, b and Vzz are from the principal values whose axes lie nearest to HSE06's. An atom's spin is the net spin, in electrons, of all the space that is nearer to it than to any other atom, so a vacancy's is shared among its neighbours. The parts by angular momentum are those within its PAW sphere, which misses much of a diffuse orbital and can take in some of a neighbour's. Places are in Å from the defect's middle. They and the axes are in the Cartesian frame of the primitive cell below. A small v is a vacancy.", "notes": ["The atom with the most spin lies 4.7 Å from the defect, so the defect's images in the next cells may have helped to set its place.", "A small a of Zr is rough, and wasn't used in finding the point group. The couplings were calculated with VASP's fine grid doubled. "], "structure_in_HSE06": {"in_words": "One La lies on an 8-fold site of Zr, with 8 O at 2.32 to 2.48 Å and 1 H at 2.67 Å. One H lies between the sites, with 1 O at 0.99 Å. Those two atoms are 2.67 Å apart.", "atoms_as_element_x_y_z_spin": ["La -1.09 0.69 0.33 0.01", "H 1.09 -0.69 -0.33 0.00", "O 1.29 0.27 -0.22 0.00", "O 1.20 -2.55 -0.74 0.00", "Si 2.58 0.59 -1.25 0.00", "O -0.91 -1.59 0.72 0.01", "O 2.43 -1.48 1.43 0.00", "O -3.43 0.58 0.01 0.06", "O -2.20 0.66 2.46 0.00", "O -0.89 3.07 0.65 0.18", "O -0.93 1.89 -1.78 0.01", "O -0.95 -0.66 -1.72 0.01", "O 2.55 -0.62 -2.31 0.00", "O 0.36 0.64 2.34 0.00", "Si 2.42 -2.70 0.34 0.00", "Zr 2.45 0.60 1.91 0.00", "O 3.67 0.66 -0.08 0.00", "O -0.93 5.36 1.04 0.64", "O -5.80 0.86 -0.49 0.52", "O -7.49 1.78 -1.61 0.40"]}, "spin_on_all_atoms_by_element": {"HSE06": {"H": 0.0, "La": 0.01, "O": 2.06, "Si": -0.03, "Zr": -0.04}, "DD-PBE0": {"H": 0.0, "La": 0.01, "O": 2.06, "Si": -0.03, "Zr": -0.04}, "r²SCAN": {"H": 0.0, "La": 0.01, "O": 2.06, "Si": -0.03, "Zr": -0.04}, "PBEsol": {"H": 0.0, "La": 0.02, "O": 2.03, "Si": -0.01, "Zr": -0.03}}, "isotopes": {"¹³⁹La": {"I": "7/2", "γ/2π_MHz/T": 6.061, "Q_barn": 0.2, "natural_abundance_percent": 99.91, "tests_on_radicals": {"with pure d spin": "none", "with s-like spin": {"all_electron_a_in_HSE06_MHz": 2920, "VASP's_error_percent": {"HSE06": -8, "r²SCAN": -11, "PBEsol": -17}}, "VASP's_error_in_b_in_HSE06_percent": -2}}, "¹H": {"I": "1/2", "γ/2π_MHz/T": 42.577, "natural_abundance_percent": 99.9885, "tests_on_radicals": {"with s-like spin": {"all_electron_a_in_HSE06_MHz": 1440, "VASP's_error_percent": {"HSE06": 0, "r²SCAN": 1, "PBEsol": 0}}}}, "¹⁷O": {"I": "5/2", "γ/2π_MHz/T": -5.774, "Q_barn": -0.0256, "natural_abundance_percent": 0.038, "tests_on_radicals": {"with s-like spin": {"all_electron_a_in_HSE06_MHz": -275, "VASP's_error_percent": {"HSE06": 3, "r²SCAN": 15, "PBEsol": 6}}, "with pure p spin": {"all_electron_a_in_HSE06_MHz": -58.8, "VASP's_error_percent": {"HSE06": 5, "r²SCAN": 69, "PBEsol": 19}}, "VASP's_error_in_b_in_HSE06_percent": 2}}, "²⁹Si": {"I": "1/2", "γ/2π_MHz/T": -8.465, "natural_abundance_percent": 4.6832, "tests_on_radicals": {"with s-like spin": {"all_electron_a_in_HSE06_MHz": -416, "VASP's_error_percent": {"HSE06": 1, "r²SCAN": -5, "PBEsol": 2}}, "with pure p spin": {"all_electron_a_in_HSE06_MHz": -145, "VASP's_error_percent": {"HSE06": 3, "r²SCAN": -15, "PBEsol": 8}}, "VASP's_error_in_b_in_HSE06_percent": -1}}, "⁹¹Zr": {"I": "5/2", "γ/2π_MHz/T": -3.975, "Q_barn": -0.176, "natural_abundance_percent": 11.22, "tests_on_radicals": {"with pure d spin": {"all_electron_a_in_HSE06_MHz": 241, "VASP's_error_percent": {"HSE06": 16, "r²SCAN": 58}}, "with s-like spin": {"all_electron_a_in_HSE06_MHz": -255, "VASP's_error_percent": {"HSE06": -12, "r²SCAN": -9, "PBEsol": -10}}, "VASP's_error_in_b_in_HSE06_percent": 0}}}, "about_the_shells": "No symmetry was imposed on the runs. The approximate point group has those of the crystal's operations that keep the nearby atoms within 0.07 Å (0.2 Å in a flexible network, if its bonds match), and the main spins and their couplings within 15%, in HSE06 or on a mesh if one was run. Spins and tensors are averaged over it, since the supercell and its k-point often have less symmetry than the defect. Where they split like nuclei by more than that, the group found is too low. A shell is the nuclei of one element that lie about as far from the defect's middle and whose principal values match within about 5% of the largest, by symmetry or by chance. Its values are their mean, and its place, neighbours and axis are those of one of them. Only the defect's own atoms, those with the most spin and the most strongly coupled are given, and none that lies nearly as close to the defect's image in the next cell. The values are for one frozen structure, whose spin can be gathered on fewer atoms than ESR finds. A real centre that hops or tunnels between like distortions shows their average, and one on another of the host's sites may differ.", "approximate_point_group": "C1", "shells": [{"nucleus": "¹³⁹La", "count": 1, "role": "the defect's own", "place_Å": "-1.09 0.69 0.33", "from_the_nearest_atom_with_the_most_spin_Å": 4.73, "neighbours": "8 O at 2.32 to 2.48 Å and 1 H at 2.67 Å", "spin_on_each_atom": {"HSE06": 0.011, "DD-PBE0": 0.011, "r²SCAN": 0.015, "PBEsol": 0.018}, "spin_in_its_sphere_in_HSE06": {"s": 0.002, "p": 0.009, "f": 0.001}, "isotropic_a_MHz": {"HSE06": 21.4, "DD-PBE0": 21.8, "r²SCAN": 28.4, "PBEsol": 15.5}, "axial_b_MHz": {"HSE06": 7.77, "DD-PBE0": 7.48, "r²SCAN": 10.6, "PBEsol": 11.9}, "principal_values_in_HSE06_MHz": [36.9, 17.4, 9.82], "axis_of_b_in_HSE06": "0.12 0.98 0.17"}, {"nucleus": "¹H", "count": 1, "role": "the defect's own", "place_Å": "1.09 -0.69 -0.33", "from_the_nearest_atom_with_the_most_spin_Å": 6.53, "neighbours": "1 O at 0.99 Å and 1 La at 2.67 Å", "spin_on_each_atom": {"HSE06": 0.0, "DD-PBE0": 0.0, "r²SCAN": 0.0, "PBEsol": 0.0}, "isotropic_a_MHz": {"HSE06": -0.02, "DD-PBE0": -0.02, "r²SCAN": -0.05, "PBEsol": -0.06}, "axial_b_MHz": {"HSE06": 0.2, "DD-PBE0": 0.2, "r²SCAN": 0.2, "PBEsol": 0.18}, "principal_values_in_HSE06_MHz": [0.38, -0.27, -0.19], "axis_of_b_in_HSE06": "-0.62 0.78 0.14"}, {"nucleus": "¹⁷O", "count": 1, "role": "the one with the most spin in HSE06", "place_Å": "-0.93 5.36 1.04", "neighbours": "1 Si at 1.64 Å and 2 Zr at 2.15 to 2.79 Å", "spin_on_each_atom": {"HSE06": 0.641, "DD-PBE0": 0.651, "r²SCAN": 0.526, "PBEsol": 0.431}, "spin_in_its_sphere_in_HSE06": {"s": 0.01, "p": 0.543}, "isotropic_a_MHz": {"HSE06": -19.9, "DD-PBE0": -19.8, "r²SCAN": -33.0, "PBEsol": -8.96}, "core's_part_of_a_in_HSE06_MHz": 43.5, "axial_b_MHz": {"HSE06": -51.5, "DD-PBE0": -52.3, "r²SCAN": -42.7, "PBEsol": -34.0}, "principal_values_in_HSE06_MHz": [-123, 31.9, 31.3], "axis_of_b_in_HSE06": "-0.03 0.67 0.74", "quadrupole_coupling_eQVzz/h_MHz": {"HSE06": -11.5, "DD-PBE0": -11.7, "r²SCAN": -8.9, "PBEsol": -6.81}, "η_in_HSE06": 0.68}, {"nucleus": "¹⁷O", "count": 1, "place_Å": "-5.80 0.86 -0.49", "from_the_nearest_atom_with_the_most_spin_Å": 6.8, "neighbours": "1 Si at 1.64 Å and 1 Zr at 2.09 Å", "spin_on_each_atom": {"HSE06": 0.517, "DD-PBE0": 0.52, "r²SCAN": 0.472, "PBEsol": 0.419}, "spin_in_its_sphere_in_HSE06": {"s": 0.012, "p": 0.443}, "isotropic_a_MHz": {"HSE06": -33.0, "DD-PBE0": -33.0, "r²SCAN": -42.7, "PBEsol": -20.2}, "core's_part_of_a_in_HSE06_MHz": 35.8, "axial_b_MHz": {"HSE06": -42.3, "DD-PBE0": -42.7, "r²SCAN": -38.7, "PBEsol": -33.1}, "principal_values_in_HSE06_MHz": [-118, 9.62, 9.1], "axis_of_b_in_HSE06": "0.58 -0.43 0.69", "quadrupole_coupling_eQVzz/h_MHz": {"HSE06": -8.36, "DD-PBE0": -8.45, "r²SCAN": -7.27, "PBEsol": -5.99}, "η_in_HSE06": 0.85}, {"nucleus": "¹⁷O", "count": 1, "place_Å": "-7.49 1.78 -1.61", "from_the_nearest_atom_with_the_most_spin_Å": 7.93, "neighbours": "1 Si at 1.66 Å and 2 Zr at 2.23 to 2.31 Å", "spin_on_each_atom": {"HSE06": 0.402, "DD-PBE0": 0.403, "r²SCAN": 0.385, "PBEsol": 0.358}, "spin_in_its_sphere_in_HSE06": {"s": 0.01, "p": 0.346}, "isotropic_a_MHz": {"HSE06": -29.9, "DD-PBE0": -30.0, "r²SCAN": -36.8, "PBEsol": -18.9}, "core's_part_of_a_in_HSE06_MHz": 28.2, "axial_b_MHz": {"HSE06": -33.3, "DD-PBE0": -33.4, "r²SCAN": -31.7, "PBEsol": -28.4}, "principal_values_in_HSE06_MHz": [-96.6, 3.83, 3.0], "axis_of_b_in_HSE06": "0.86 -0.31 0.41", "quadrupole_coupling_eQVzz/h_MHz": {"HSE06": -5.05, "DD-PBE0": -5.07, "r²SCAN": -4.59, "PBEsol": -3.87}, "η_in_HSE06": 0.89}, {"nucleus": "¹⁷O", "count": 1, "place_Å": "-0.89 3.07 0.65", "from_the_nearest_atom_with_the_most_spin_Å": 2.33, "neighbours": "1 Si at 1.60 Å, 1 Zr at 2.17 Å and 1 La at 2.41 Å", "spin_on_each_atom": {"HSE06": 0.181, "DD-PBE0": 0.179, "r²SCAN": 0.184, "PBEsol": 0.175}, "spin_in_its_sphere_in_HSE06": {"s": 0.003, "p": 0.163}, "isotropic_a_MHz": {"HSE06": -5.87, "DD-PBE0": -5.77, "r²SCAN": -10.2, "PBEsol": -2.94}, "core's_part_of_a_in_HSE06_MHz": 13.5, "axial_b_MHz": {"HSE06": -16.0, "DD-PBE0": -15.9, "r²SCAN": -16.0, "PBEsol": -14.4}, "principal_values_in_HSE06_MHz": [-37.8, 10.2, 9.96], "axis_of_b_in_HSE06": "-0.01 0.98 -0.18", "quadrupole_coupling_eQVzz/h_MHz": {"HSE06": 4.49, "DD-PBE0": 4.46, "r²SCAN": 4.2, "PBEsol": 4.0}, "η_in_HSE06": 0.25}, {"nucleus": "²⁹Si", "count": 1, "place_Å": "-0.90 4.00 1.96", "from_the_nearest_atom_with_the_most_spin_Å": 1.64, "neighbours": "4 O at 1.60 to 1.64 Å", "spin_on_each_atom": {"HSE06": -0.015, "DD-PBE0": -0.015, "r²SCAN": -0.014, "PBEsol": -0.009}, "spin_in_its_sphere_in_HSE06": {"s": -0.004, "p": -0.01, "d": -0.003}, "isotropic_a_MHz": {"HSE06": 14.5, "DD-PBE0": 14.7, "r²SCAN": 13.0, "PBEsol": 10.2}, "axial_b_MHz": {"HSE06": -0.32, "DD-PBE0": -0.32, "r²SCAN": -0.18, "PBEsol": -0.2}, "principal_values_in_HSE06_MHz": [15.0, 14.8, 13.9], "axis_of_b_in_HSE06": "-0.01 0.90 -0.43"}, {"nucleus": "⁹¹Zr", "count": 1, "place_Å": "-7.69 0.57 0.35", "from_the_nearest_atom_with_the_most_spin_Å": 8.31, "neighbours": "8 O at 2.05 to 2.31 Å", "spin_on_each_atom": {"HSE06": -0.014, "DD-PBE0": -0.014, "r²SCAN": -0.013, "PBEsol": -0.01}, "spin_in_its_sphere_in_HSE06": {"s": -0.002, "p": -0.001, "d": -0.01}, "isotropic_a_MHz": {"HSE06": 5.27, "DD-PBE0": 5.33, "r²SCAN": 4.49, "PBEsol": 3.65}, "axial_b_MHz": {"HSE06": -0.23, "DD-PBE0": -0.23, "r²SCAN": -0.18, "PBEsol": -0.08}, "principal_values_in_HSE06_MHz": [5.71, 5.29, 4.82], "quadrupole_coupling_eQVzz/h_MHz": {"HSE06": -27.1, "DD-PBE0": -27.1, "r²SCAN": -27.7, "PBEsol": -27.9}, "η_in_HSE06": 0.88}], "agreement_between_methods": {"about": "Each is against HSE06. The overlap is 1 − Σ|s − s′|/Σ(|s| + |s′|) over all atoms, and is 1 where their spins are the same. The counts and the mean are over the shells above that have a principal value of 5 MHz or more in HSE06, and the mean is of the changes' sizes, in the principal value whose axis lies nearest to that of HSE06's largest. DD-PBE0 has nearly HSE06's share of exact exchange in this host, so their agreement is little test.", "DD-PBE0": {"overlap_of_the_atoms'_spins": 0.99, "shells_with_the_same_sign_of_a": "7 of 7", "same_strongest_shell": true, "mean_change_in_the_largest_principal_value_percent": 1}, "r²SCAN": {"overlap_of_the_atoms'_spins": 0.91, "shells_with_the_same_sign_of_a": "7 of 7", "same_strongest_shell": false, "mean_change_in_the_largest_principal_value_percent": 12}, "PBEsol": {"overlap_of_the_atoms'_spins": 0.83, "shells_with_the_same_sign_of_a": "7 of 7", "same_strongest_shell": false, "mean_change_in_the_largest_principal_value_percent": 24}}, "host_crystal": {"space_group": "I4_1/amd", "primitive_cell_Å": ["3.3114 3.3114 2.9940", "-3.3114 -3.3114 2.9940", "3.3114 -3.3114 -2.9940"], "supercell_matrix": [[-3, -2, -2], [2, 0, -1], [0, -1, 2]], "nearest_image_Å": 13.8}, "run_times": ["a rough start in PBEsol or PBEsol+U, an HSE06 relaxation, and the couplings in HSE06 and then in the three other methods, in VASP (181 atoms): 14,698 s on 16 vCPUs (Intel Xeon)."]}